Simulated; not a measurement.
{"formula": "LiBi2PaO6", "space_group": "P2_1/c", "property": "Bader charges", "method": {"name": "r²SCAN, with Bader's analysis of the density", "program": "our DFT code", "known_error": "In our tests on over 100 crystals, our DFT code's and VASP's mean charges of an element differed by 0.01 e in the median, and by about 0.3 e at most, in perchlorates, where our DFT code's match a calculation with all the electrons."}, "notes": ["Sites are numbered by element in the order of the structure's list, and are given only where an element's atoms differ by 0.05 e or more.", "A Bader charge is not an oxidation state: in a salt it's usually smaller, and in an alloy it also counts how the atoms share the space.", "Our own script averages the atoms' charges, and gives any maximum of the density on a bond between two like atoms of a non-metal or metalloid to those atoms.", "The values leave out spin–orbit coupling.", "The remaining notes are on the crystal's structure and ground state.", "Few compounds of Pa have been made, so a missing competing phase is likelier than usual.", "Where empty 5f levels set the gap, that in r²SCAN can be far narrower than a hybrid functional's, and we haven't tested it against measurement.", "With spin–orbit coupling a gap in r²SCAN is usually too narrow, so it needn't be nearer the real one than the gap without."], "values": {"mean_charges_e": {"Li": 0.91, "Bi": 1.89, "Pa": 2.96, "O": -1.27}, "charges_of_unlike_sites_e": {"O1": -1.3, "O2": -1.25, "O3": -1.28}, "mean_basin_volumes_Å3": {"Li": 3.8, "Bi": 20.7, "Pa": 16.0, "O": 16.1}}, "structure": {"cell": {"a": 5.931, "b": 5.081, "c": 12.038, "beta": 119.55}, "sites": [["Li", "2a", 0, 0, 0], ["Bi", "4e", 0.1985, 0.0023, 0.6954], ["Pa", "2d", 0.5, 0, 0.5], ["O", "4e", 0.1509, 0.7109, 0.9569], ["O", "4e", 0.2377, 0.2162, 0.3301], ["O", "4e", 0.4004, 0.2465, 0.6248]], "relaxed_in": "r²SCAN", "starting_structure": "a calculated one from the Alexandria database"}, "ground_state": {"method": "r²SCAN", "program": "our DFT code", "energy_above_hull_meV_per_atom": 85, "magnetic_order": "none"}, "run_times": {"this_property": ["Our DFT code, r²SCAN single point with Bader charges (20 atoms, 120 k-points): 17 s on 16 vCPUs (Intel Xeon)."]}}